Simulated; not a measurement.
{"formula": "Cs3VCl7", "space_group": "P4/mbm", "property": "refractive index and optical absorption", "method": {"name": "r²SCAN+U+rVV10 by independent particles, moved to HSE06's gap, without excitons, local fields, phonons or spin–orbit coupling", "program": "dft", "known_error": "We have no test on magnets, and in our tests on 54 other crystals with direct gaps over 1.2 eV, it missed the refractive index measured below the gap by 3% on average."}, "notes": ["HSE06 can hold up moments and open a false gap in a compound that is really a metal, as many with one d electron or a mixed valence are.", "The onsets share the error of HSE06's gap. In our tests on 44 magnetic insulators of 3d metals, HSE06 missed the measured gap, mostly an edge of absorption, by 0.7 eV on average, and was usually too wide.", "The remaining notes are on the crystal's structure and ground state.", "In our tests on five chlorides and bromides, the gap in r²SCAN with a U was up to 1.5 eV too narrow.", "r²SCAN+U+rVV10 can choose the wrong magnetic order, or give one to a crystal that really has none.", "A U can give moments to a compound with one d electron that really has none, as it does the metal SrVO₃, and VO₂, whose ions really pair."], "caution": "Some of these results are doubtful; see the notes after them.", "values": {"refractive_index_at_long_wavelengths": 1.85, "electronic_permittivity": 3.42, "refractive_index_at_589_nm": 2.01, "birefringence_at_long_wavelengths": 0.005, "birefringence_at_589_nm": 0.014, "abbe_number": null, "onset_of_direct_absorption_at_1_per_μm_eV": 2.18, "onset_above_band_gap_eV": 0.23, "onset_of_direct_absorption_at_10_per_μm_eV": 2.8, "direct_absorption_at_589_nm_per_μm": 0.14, "efficiency_of_an_ideal_solar_cell_0.5_μm_thick_by_direct_absorption_percent": 14.5}, "structure": {"cell": {"a": 9.83, "c": 7.112}, "sites": [["Cs", "2a", 0, 0, 0], ["Cs", "4h", 0.1789, 0.6789, 0.5], ["V", "2d", 0, 0.5, 0], ["Cl", "2b", 0, 0, 0.5], ["Cl", "4g", 0.1671, 0.6671, 0], ["Cl", "8k", 0.3829, 0.8829, 0.2299]], "relaxed_in": "r²SCAN+U+rVV10 (U = 1 eV on V)", "starting_structure": "a calculated one from the Alexandria database"}, "ground_state": {"method": "r²SCAN+U+rVV10", "program": "dft", "energy_above_hull_meV_per_atom": 31, "magnetic_order": "ferromagnetic", "kind_of_order_is_decided_in_this_method": false}, "notes_on_the_results": {"notes": ["Every transition is moved up by 0.97 eV, which makes the least direct gap 1.95 eV, as in HSE06. That is also its band gap.", "The transition across r²SCAN+U+rVV10's least direct gap, at M, is forbidden or nearly so: its Kane energy 2|p|²/m is under 0.01 eV. The first transition at that point whose mean Kane energy is 1 eV or more lies 3.02 eV higher.", "The polarisations' onsets lie close together: their spread, from where one reaches 1 per μm to where all do, is 0.06 eV.", "Up to 9 eV, the mean ε₂, smoothed by 0.1 eV, has 6 peaks, of which the lowest in energy and the most prominent are 1.6 at 2.9 eV, 2.1 at 3.6 eV, 2.4 at 5.5 eV and 2.2 at 7.2 eV.", "Light of 589 nm lies above the direct gap, so the index there is the real part of a complex one, which we haven't tested and which can change fast with the wavelength. The mean index rises by 0.0998 from 656 to 486 nm, for an Abbe number of 10.1, which doesn't count, since the crystal absorbs at or near those wavelengths.", "Sunlight (AM1.5G) offers 15.8 mA/cm² above the band gap of 1.95 eV, of which a film 500 nm thick on a mirror, with no reflection at its front, absorbs 9.6. With only the radiative loss of a perfect absorber with that gap, a film's efficiency would be 14.5%. That is as uncertain as the absorption near the edge.", "The shift exceeds the gap that it corrects, so the strength of the absorption near the edge is uncertain. Where that absorption is strong, the index is uncertain too, even at long wavelengths. In a magnet one shift for all transitions is crude, and those within an ion's own shell, which colour many such crystals, are missing. Its magnetic order, with its orbitals, has less symmetry than the given structure, and so adds to any difference between polarisations. Domains, or warmth, would average that part out.", "The order of its spins splits polarisations that the given structure makes alike, so the spread of the onsets is unsure, and the birefringence may owe something to that order.", "The remaining notes are on the crystal's structure and ground state.", "The magnetic order is undecided, since the lowest states are too close to rank with confidence."]}, "run_times": {"this_property": ["HSE06 single point with band energies (22 atoms, 3×3×3 k-mesh, bands at 5 k-points, spin-polarised): 45 s on 32 vCPUs (Intel Xeon).", "r²SCAN+U+rVV10 single point with independent-particle optics (22 atoms, 54 k-points, 219 bands, k·p interpolation between the k-points, spin-polarised): 45 s on 16 vCPUs (AMD EPYC).", "r²SCAN+U+rVV10 single point with independent-particle optics (22 atoms, 54 k-points, 1 k-point for the optics, 46 empty bands, spin-polarised): 69 s on 16 vCPUs (Intel Xeon).", "Together these used 54 vCPU-minutes."]}}